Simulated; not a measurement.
{"material": "amorphous B₃₈N₃₈H₂₄ at 3.210 g/cm³", "nominal_atomic_percent": {"B": 38.0, "H": 24.0, "N": 38.0}, "how_its_cells_were_made": "Learned potentials (NEPs) cooled 6 melts of about 120 atoms (starting temperature 4000 K) at 140 to 560 K/ps, at the stated density. Of several coolings of each, the amorphous one of lowest energy was annealed by the learned potential PET-MAD. The amorphous ones were 5 from NEP89. VASP, in r²SCAN+rVV10 without spin, then relaxed each glass's atoms at 0 K. Springs hindered gas molecules from forming while it was hot. The density is an input. So fast a quench leaves far more dangling bonds than a real film has, and the composition may really crystallise or unmix.", "remarks": ["Some of these results are doubtful; see the notes after them."], "cell": "Number 3 of 5. One cell's values scatter about the glass's.", "atoms_in_the_cell": {"B": 46, "H": 30, "N": 46}, "structure": {"method": "A learned potential's quench, last relaxed in r²SCAN+rVV10 by our DFT code.", "cubic_cell_side_angstrom": 8.463, "positions_angstrom": {"B": [[4.08, 1.0, 5.77], [2.57, 7.49, 0.9], [4.42, 4.32, 5.65], [7.21, 6.03, 1.69], [2.76, 3.71, 7.46], [3.56, 4.77, 3.13], [3.38, 7.25, 7.01], [7.07, 1.85, 7.92], [3.54, 2.86, 1.28], [3.97, 7.23, 4.71], [5.91, 2.14, 2.4], [8.2, 1.45, 3.13], [6.67, 4.57, 6.4], [6.69, 6.95, 5.56], [5.22, 0.32, 3.71], [5.64, 0.11, 7.39], [7.84, 3.77, 2.22], [1.14, 5.56, 1.82], [7.92, 0.72, 5.95], [0.24, 3.05, 6.78], [6.36, 2.69, 5.9], [1.49, 7.72, 3.09], [6.97, 6.6, 8.06], [5.46, 6.62, 3.07], [5.93, 3.97, 3.92], [2.32, 5.5, 5.77], [1.21, 6.25, 7.88], [8.36, 3.67, 4.49], [5.04, 2.9, 7.83], [1.49, 0.35, 7.69], [7.2, 3.37, 8.43], [1.74, 1.15, 1.56], [7.98, 1.6, 0.71], [0.59, 7.17, 5.6], [3.17, 5.15, 0.69], [6.23, 0.61, 4.86], [1.67, 3.27, 2.91], [5.08, 6.55, 0.67], [0.26, 7.71, 1.0], [1.19, 5.53, 4.0], [2.37, 2.97, 5.28], [6.49, 8.37, 1.59], [2.42, 1.79, 7.49], [5.43, 4.36, 1.65], [4.18, 0.59, 1.85], [1.19, 3.46, 0.58]], "H": [[4.96, 2.32, 4.65], [1.66, 1.29, 3.6], [3.64, 6.54, 2.09], [5.07, 5.79, 8.27], [7.87, 7.47, 2.86], [7.87, 8.31, 4.16], [4.96, 7.17, 5.34], [2.11, 1.05, 5.71], [3.44, 2.44, 3.53], [0.68, 2.1, 5.16], [5.64, 4.71, 8.3], [7.36, 6.08, 3.81], [5.37, 1.38, 0.44], [3.58, 4.9, 8.03], [4.61, 5.68, 4.38], [7.91, 6.76, 5.68], [5.75, 1.59, 3.48], [0.38, 5.18, 6.29], [0.16, 4.92, 4.43], [3.08, 0.54, 3.92], [2.63, 7.69, 3.27], [7.03, 5.65, 0.34], [4.63, 5.47, 5.76], [2.02, 5.04, 4.73], [4.03, 6.34, 7.34], [2.21, 7.48, 5.35], [8.25, 4.92, 7.76], [8.45, 7.74, 7.46], [5.42, 6.1, 6.8], [3.76, 0.54, 7.74]], "N": [[1.62, 5.04, 0.5], [7.67, 0.82, 4.4], [6.95, 3.85, 4.97], [5.24, 8.14, 2.43], [7.56, 7.45, 1.9], [6.33, 3.58, 2.59], [5.78, 5.83, 1.84], [4.54, 1.94, 1.87], [3.59, 2.74, 8.16], [0.73, 0.06, 6.28], [8.38, 6.99, 8.16], [6.57, 8.33, 6.14], [2.94, 6.85, 5.65], [3.91, 4.27, 1.73], [6.44, 6.02, 6.71], [2.05, 2.68, 1.58], [7.59, 2.02, 6.55], [6.51, 6.5, 4.15], [0.14, 2.99, 3.23], [1.95, 4.84, 2.95], [2.53, 2.65, 3.89], [5.65, 1.51, 7.94], [7.1, 1.28, 1.94], [5.44, 3.67, 6.58], [5.39, 1.74, 5.39], [7.81, 4.17, 7.28], [4.14, 6.2, 3.63], [2.18, 7.44, 7.92], [1.44, 2.98, 7.66], [2.81, 1.75, 6.02], [1.08, 5.88, 6.44], [0.82, 6.91, 4.16], [3.91, 0.26, 4.42], [4.2, 0.04, 6.96], [1.37, 7.04, 1.74], [2.96, 0.34, 1.32], [1.08, 0.74, 2.92], [4.55, 4.0, 4.18], [3.64, 6.52, 1.08], [8.27, 3.17, 0.96], [0.85, 3.06, 5.43], [2.99, 4.18, 6.1], [5.82, 3.84, 0.33], [6.01, 7.68, 0.14], [8.2, 5.19, 2.18], [0.7, 0.65, 0.58]]}}, "density": {"method": "It's an input.", "g_per_cm3": 3.21}, "pressure": {"method": "The static pressure at that density, in r²SCAN+rVV10 by our DFT code.", "known_error": "It was within 1.5 GPa of VASP's in 19 films. It depends on the quench, and isn't a prediction of a deposited film's stress.", "caution": "Some of these results are doubtful; see the notes after them.", "gpa": 46.4, "notes_on_the_results": {"caution": ["At this density the quenched network is strongly compressed, so the values below aren't those of a film that is free of stress."]}}, "thermal_conductivity": {"method": "Calculated by the harmonic theory of Allen and Feldman, in r²SCAN+rVV10 without spin, by our plane-wave PAW DFT code. That relaxed the cell's atoms again at its volume, to 0.003 eV/Å, and found its force constants by perturbation theory, at 500 eV and the k-point (¼, ¼, ¼). They were interpolated to 4×4×4 wavevectors, with the long-ranged forces of the Born charges. A mode's diffusivity sums its couplings to the others by the heat flux, and we gave that sum's delta function a Gaussian's standard deviation of 2.7 meV, which is four spacings of the lower half of the modes. The modes have Bose–Einstein statistics, and the structure is frozen at every temperature. Anharmonicity, the long free paths of sound waves, any electrons' heat and a film's interfaces are left out.", "known_error": "It failed its check, and can read far too low. For 17 films of silicon nitride, silicon and carbon at room temperature, it gave a median 0.7 of the measured value, and 0.4 to 1.0 for eight in ten. It told them apart no better than one constant does. Hydrogenated silicon came out at a third of the measured value, and a bulk diamond-like carbon at under a tenth. Three carbon films read 0.8 to 1.5 at room temperature, and 0.4 to 0.9 at 100 K.", "cautions": ["Some of these results are doubtful; see the notes after them."], "at_300_k_w_per_m_k": 2.33, "along_x_y_and_z_at_300_k_w_per_m_k": [2.54, 2.18, 2.27], "by_temperature_w_per_m_k": {"100 K": 0.509, "150 K": 0.99, "200 K": 1.48, "250 K": 1.94, "300 K": 2.33, "400 K": 2.94, "500 K": 3.35, "600 K": 3.64}, "notes_on_the_results": {"cautions": ["In this cell, halving or doubling the Gaussian changes the value at 300 K by 18%.", "In this cell, halving or doubling the Gaussian changes the value at 100 K by 53%."]}}, "dielectric_response": {"method": "Perturbation theory in r²SCAN+rVV10 by our DFT code, on a shifted 2×2×2 mesh, with the ions' part from the harmonic modes at Γ. One soft mode can dominate that part in a cell.", "known_error": "These weren't checked against measurements, and defect levels in a quenched cell's gap can inflate them. In 16 cells the electronic constant was a median 7% above that of a method in VASP, and the static one 11%.", "electronic_dielectric_constant": 4.82, "static_dielectric_constant": 7.91, "mean_born_charges_e": {"B": 1.85, "H": 0.16, "N": -1.95}}, "notes_on_the_results": {"remarks": ["1 of the 6 melts ended with crystallites or stacked layers, and is left out."]}, "run_times": ["r²SCAN+rVV10 relaxation, perturbation theory with a field and Allen–Feldman sums in our DFT code (122 atoms): 371 s on 16 vCPUs (AMD EPYC)."]}